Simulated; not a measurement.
{"formula": "Na4Rh3IrS8", "space_group": "R-3m", "property": "spin–orbit splittings at the band edges", "method": {"name": "r²SCAN with spin–orbit coupling", "program": "dft", "known_error": "In our tests on 11 semiconductors with no atom heavier than tellurium, r²SCAN's split-off energies were typically 5% under the measured ones (in Carrier and Wei, arXiv:cond-mat/0403409), while its gaps are usually too narrow, and its spin splittings have had only one test against measurement (Sakano et al., arXiv:1205.3005)."}, "notes": ["The bands, and so the gap, were made self-consistent with spin–orbit coupling, with no atom moved.", "The crystal has an inversion, which with time reversal keeps every level twofold, so no band's spins are split.", "Coordinates of k are in the reciprocal axes of the conventional cell."], "structure": {"cell": {"a": 7.237, "c": 18.708}, "sites": [["Na", "3a", 0, 0, 0], ["Na", "9e", 0.5, 0, 0], ["Rh", "9d", 0.5, 0, 0.5], ["Ir", "3b", 0, 0, 0.5], ["S", "6c", 0, 0, 0.2306], ["S", "18h", 0.1665, 0.8335, 0.5633]], "relaxed_in": "r²SCAN", "starting_structure": "a calculated one from the Alexandria database"}, "values": {"r²SCAN_gap_without_the_coupling_eV": 1.04, "r²SCAN_gap_with_the_coupling_eV": 1.0, "valence_top_at": "zone-boundary point k = (0, 0.5, 1)", "conduction_bottom_at": "zone-boundary point k = (0, 0.5, 1)", "valence_spin_splitting_meV": 0, "valence_spin_splitting_coefficient_α_eV_Å": 0, "conduction_spin_splitting_meV": 0, "conduction_spin_splitting_coefficient_α_eV_Å": 0}, "ground_state": {"method": "r²SCAN", "program": "dft", "energy_above_hull_meV_per_atom": 11, "magnetic_order": "none"}, "notes_on_the_results": {"notes": ["Without the coupling, the conduction edge at the zone-boundary point k = (0, 0.5, 1) has three levels within 128 meV. With it, the second pair of levels there lies 120 meV higher than the first, and the third 124 meV higher. The closest fit to one threefold level has a split-off energy of under 1 meV. That doesn't count as a value, since unrelated levels can fit so small an energy by chance.", "Without the coupling, the valence edge isn't a threefold level that lies clear of the other bands, so it gets no split-off energy.", "The remaining notes are on the crystal's structure and ground state.", "At its size, the gap in r²SCAN is typically 20 to 40% too narrow, by our tests, and can be under half the real one."]}, "run_times": {"this_property": ["r²SCAN+SOC single point with band energies (16 atoms, 50 k-points, with a search for the band edges over many further k-points): 19 s on 16 vCPUs (Intel Xeon)."]}}